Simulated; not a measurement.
{"conductor": "Mo (bcc)", "grain_boundary": "asymmetric 40.5° boundary (5 -14 3)/(-5 -13 6) (Σ23)", "guest": "C", "series": ["One C atom in each repeat of the asymmetric 40.5° boundary (5 -14 3)/(-5 -13 6) (Σ23) of Mo (bcc)"], "method_of_the_energies": "Plane-wave PAW DFT in our DFT code, at 0 K, without vibrations or spin–orbit coupling. The periodic cell has 288 atoms, and two boundaries about 15 Å apart, which an inversion makes alike. r²SCAN relaxed its atoms (to 0.015 eV/Å, on a coarser mesh, and without the program's test for saddles) and its third vector. The energies are single points on a mesh of 14 k-points in the whole zone, in a single layer along the normal, with a Gaussian smearing of 0.15 eV extrapolated to none, and with the search for lower electronic states on. Those in PBEsol and RPBE are on r²SCAN's structures, scaled evenly to each method's own bulk volume. The plane waves fade out smoothly around 540 eV in r²SCAN, 510 eV in PBEsol and 510 eV in RPBE. The segregation energy is the cost of moving the guest to the boundary from the perfect crystal, so a negative one favours the boundary. In the perfect crystal the guest has the lowest of 2 forms that r²SCAN relaxed, in holes that a learned potential proposed or in an atom's place. That cell is fixed, and has 144 sites and 64 k-points. Any of the host's atoms that are gained or lost count at the bulk's energy. The clean boundary has the same cutoffs and k-points.", "method_of_the_resistance": "Landauer transmission at zero bias between two semi-infinite perfect crystals, from plane-wave PAW DFT in our DFT code, in r²SCAN, PBEsol and LAK (the meta-GGA of Lebeda, Aschebrock and Kümmel), all on one structure. The junction's potential comes from a slab of 433 atoms, with about 15 Å or more of each crystal, k-points that span 38 Å or more, a Gaussian smearing of 0.1 eV and no search for lower electronic states. Each crystal's potential comes from a bulk run of its own. The plane waves fade out smoothly around 540 eV in r²SCAN, 510 eV in PBEsol and 570 eV in LAK. The conductance per area, G, is averaged over the electrons' energies at 300 K, with the atoms at rest, and is summed over 42 inequivalent k-points in r²SCAN, on a fixed mesh of 10×8. With G₁ and G₂ the perfect crystals' ballistic conductances, the specific resistance is 1/G − (1/G₁ + 1/G₂)/2, a formula that takes the arriving electrons' directions to be randomised. 1 fΩ m² is 10⁻¹⁵ Ω m². The junction is one boundary of the periodic cell, cut midway to the next on each side, and not relaxed again. The program's second, refined self-consistent run was left out.", "structure_found_by": "The clean boundary is the lowest that r²SCAN relaxed after a search on learned potentials. The learned potential PET-MAD relaxed one C atom in each of 262 of the boundary's holes, which gave 82 unlike sites that lie within 4 Å of its plane and beside a disturbed atom. This series takes that potential's three lowest, and others spread evenly over its ranks. This one was number 17 from the lowest, and r²SCAN relaxed it, with no annealing. The guests repeat with the cell.", "tests": "For three lone O and C atoms at such boundaries in Ru and Cu, finer meshes at the boundary changed the segregation energy by at most 0.025 eV (2.5%). A finer sum over k-points, with 15 Å of each crystal in place of 11, changed the added resistance by at most 3% of itself. Thicker grains weren't tested with a guest. Without one, grains about 1.7 times as thick changed the resistance by 7% in MoSi2, by 4% in Cu and by under 2% in seven other conductors. On 15 ordered grain boundaries in 11 conductors, 25 Å of each crystal in the slab changed the resistance by at most 0.5%. As a second code, SIESTA with TBtrans repeated 21 of our smaller general boundaries and faults in PBEsol, on the same structures and by the same formula. Of those, 9 had guests, and all were drawn at random. Our DFT code's whole resistance differed from SIESTA's by a median 0.9%, and by at most 19%.", "lab_check": "We found no usable measurement of what a known amount of an impurity adds to a boundary's resistance. On elemental metals' clean boundaries this method missed its lab check, as in earlier studies, since real polycrystals resisted up to several times as much. These energies haven't been compared with measurements.", "geometry": {"chosen": "At random, from the boundaries with unlike planes on the two sides that fit a small periodic cell, are turned by over 15° and lie over 10° from a symmetric one, leaving out those near Σ3 to Σ11. It stands for a general boundary, but isn't a draw from a real film's.", "lower grain": {"plane": "(5 -14 3)", "along_x": "[-1 -1 -3]"}, "upper grain": {"plane": "(-5 -13 6)", "along_x": "[-1 -1 -3]"}, "disorientation_deg": 40.5, "that_smallest_equivalent_rotation's_axis_from_the_boundary's_normal_deg": 90, "sigma": 23, "largest_strain_of_either_grain_in_the_plane_percent": 0.0, "r²SCAN_lattice_constants_A": [3.151, 3.151, 3.151]}, "guests_per_nm2": 0.66, "segregation_energy_eV": {"r²SCAN": -1.49, "PBEsol": -1.41, "RPBE": -1.32}, "resistance": {"r²SCAN": {"specific_resistance_fOhm_m2": 0.994, "conductance_per_fOhm_m2": 0.551, "perfect_crystal's_ballistic_conductance_per_fOhm_m2": {"lower grain": 1.23, "upper grain": 1.21}, "percent_of_channels_reflected": {"lower grain": 55.1, "upper grain": 54.4}, "percent_that_must_reflect_for_want_of_a_channel_at_the_same_wavevector_of_this_cell": {"lower grain": 4.0, "upper grain": 3.0}, "change_in_the_resistance_on_every_other_k_point_percent": 1.5}, "PBEsol": {"specific_resistance_fOhm_m2": 0.952, "conductance_per_fOhm_m2": 0.5722, "perfect_crystal's_ballistic_conductance_per_fOhm_m2": {"lower grain": 1.26, "upper grain": 1.25}, "percent_of_channels_reflected": {"lower grain": 54.7, "upper grain": 54.2}, "percent_that_must_reflect_for_want_of_a_channel_at_the_same_wavevector_of_this_cell": {"lower grain": 4.0, "upper grain": 3.0}, "change_in_the_resistance_on_every_other_k_point_percent": 0.4}, "LAK": {"specific_resistance_fOhm_m2": 1.05, "conductance_per_fOhm_m2": 0.5257, "perfect_crystal's_ballistic_conductance_per_fOhm_m2": {"lower grain": 1.18, "upper grain": 1.16}, "percent_of_channels_reflected": {"lower grain": 55.5, "upper grain": 54.8}, "percent_that_must_reflect_for_want_of_a_channel_at_the_same_wavevector_of_this_cell": {"lower grain": 4.0, "upper grain": 3.0}, "change_in_the_resistance_on_every_other_k_point_percent": 1.8}}, "its_range_across_methods_as_percent_of_their_mean": 9.8, "resistivity_that_one_such_boundary_across_a_line_every_10_nm_would_add_uOhm_cm": {"r²SCAN": 9.94, "PBEsol": 9.52, "LAK": 10.5}, "the_clean_boundary": {"r²SCAN_energy_J_m2": 2.13, "specific_resistance_fOhm_m2": {"r²SCAN": 0.928, "PBEsol": 0.891, "LAK": 0.975}}, "added_resistance": {"fOhm_m2": {"r²SCAN": 0.066, "PBEsol": 0.06, "LAK": 0.074}, "as_percent_of_the_clean": {"r²SCAN": 7.1, "PBEsol": 6.8, "LAK": 7.6}, "agreement": "Every method has the resistance rise.", "fOhm_m2_on_every_other_k_point": {"r²SCAN": 0.071, "PBEsol": 0.06, "LAK": 0.082}}, "the_boundary": {"about": "In r²SCAN, against the perfect crystal with as many atoms. An atom is disturbed if its dozen or so nearest neighbours lie, as a root mean square, over 0.27 Å from their places on either side. Those counts, the distances and the holes are of the host's atoms alone. A guest's neighbours reach to 1.25 times its shortest bond to another element, allowing for the atoms' sizes.", "guests": [{"height_over_the_boundary's_plane_A": -0.5, "neighbours_A": [["Mo", 2.04], ["Mo", 2.07], ["Mo", 2.09], ["Mo", 2.11], ["Mo", 2.28], ["Mo", 2.43]], "Voronoi_volume_A3": 10.6, "Bader_charge_e": -1.45}], "the_guest_in_the_bulk": {"sort": "an added atom", "neighbours_A": [["Mo", 1.95], ["Mo", 1.95], ["Mo", 2.18], ["Mo", 2.18], ["Mo", 2.18], ["Mo", 2.18]], "Voronoi_volume_A3": 9.2, "Bader_charge_e": -1.56}, "farthest_that_a_host_atom_moved_A": 0.47, "with_the_guests": {"repeat's_area_A2": 150.6, "excess_volume_A3_per_A2": 0.28, "disturbed_atoms_per_nm2": 33.9, "thickness_of_their_layer_A": 5.7, "change_in_pairs_within_3.8_A_per_nm2": {"Mo–Mo": -6.6}, "shortest_distances_A": {"Mo–Mo": {"here": 2.46, "in_the_bulk": 2.73}}, "roomiest_hole's_distance_to_its_atoms_A": {"here": 2.19, "in_the_bulk": 1.76}}, "clean": {"repeat's_area_A2": 150.6, "excess_volume_A3_per_A2": 0.23, "disturbed_atoms_per_nm2": 34.5, "thickness_of_their_layer_A": 5.6, "change_in_pairs_within_3.8_A_per_nm2": {"Mo–Mo": -10.6}, "shortest_distances_A": {"Mo–Mo": {"here": 2.42, "in_the_bulk": 2.73}}, "roomiest_hole's_distance_to_its_atoms_A": {"here": 2.12, "in_the_bulk": 1.76}}}, "structure": {"repeat_in_the_plane_A": [[10.4499, 0.0, 0.0], [0.95, 14.4074, 0.0]], "lower_crystal": {"fills_the_heights_below_A": 0.0, "vectors_A": [[-5.225, 0.0, 0.0], [-0.95, -14.4074, 0.0], [0.475, -5.1992, 0.2078]], "atoms_A": [["Mo", 5.462, 9.803, -0.104]]}, "atoms_between_A": [["Mo", 5.934, 4.621, 0.084], ["Mo", 0.711, 4.618, 0.086], ["Mo", 2.139, 13.81, 0.321], ["Mo", 7.363, 13.809, 0.324], ["Mo", 2.608, 8.604, 0.523], ["Mo", 7.834, 8.606, 0.527], ["Mo", 3.087, 3.424, 0.716], ["Mo", 8.314, 3.424, 0.716], ["Mo", 4.512, 12.609, 0.936], ["Mo", 9.738, 12.61, 0.945], ["Mo", 4.989, 7.421, 1.164], ["Mo", 10.214, 7.419, 1.165], ["Mo", 5.462, 2.241, 1.331], ["Mo", 0.237, 2.239, 1.333], ["Mo", 1.661, 11.412, 1.569], ["Mo", 6.889, 11.417, 1.574], ["Mo", 7.362, 6.238, 1.767], ["Mo", 2.135, 6.237, 1.768], ["Mo", 7.842, 1.038, 1.951], ["Mo", 2.618, 1.034, 1.954], ["Mo", 4.034, 10.231, 2.201], ["Mo", 9.258, 10.233, 2.202], ["Mo", 4.517, 5.056, 2.399], ["Mo", 9.742, 5.056, 2.403], ["Mo", 5.943, 14.25, 2.577], ["Mo", 11.164, 14.246, 2.58], ["Mo", 1.184, 9.04, 2.845], ["Mo", 6.418, 9.04, 2.846], ["Mo", 6.884, 3.868, 2.996], ["Mo", 1.663, 3.864, 3.002], ["Mo", 3.084, 13.039, 3.228], ["Mo", 8.313, 13.047, 3.237], ["Mo", 3.552, 7.859, 3.436], ["Mo", 8.776, 7.865, 3.447], ["Mo", 4.041, 2.682, 3.612], ["Mo", 9.273, 2.678, 3.615], ["Mo", 5.453, 11.857, 3.824], ["Mo", 10.656, 11.862, 3.85], ["Mo", 5.955, 6.672, 4.091], ["Mo", 0.728, 6.662, 4.092], ["Mo", 6.417, 1.487, 4.2], ["Mo", 1.191, 1.479, 4.201], ["Mo", 2.591, 10.649, 4.463], ["Mo", 7.832, 10.672, 4.491], ["Mo", 3.07, 5.49, 4.677], ["Mo", 8.296, 5.493, 4.678], ["Mo", 8.802, 0.28, 4.815], ["Mo", 3.586, 0.275, 4.818], ["Mo", 10.199, 9.496, 5.116], ["Mo", 4.988, 9.508, 5.117], ["Mo", 5.476, 4.295, 5.315], ["Mo", 10.71, 4.284, 5.323], ["Mo", 1.626, 13.465, 5.45], ["Mo", 6.866, 13.481, 5.471], ["Mo", 2.127, 8.296, 5.816], ["Mo", 7.356, 8.301, 5.824], ["Mo", 7.853, 3.132, 5.843], ["Mo", 2.624, 3.102, 5.866], ["Mo", 3.987, 12.316, 6.183], ["Mo", 4.531, 7.132, 6.239], ["Mo", 9.209, 12.358, 6.243], ["Mo", 9.758, 7.12, 6.249], ["Mo", 4.967, 1.914, 6.478], ["Mo", 10.23, 1.886, 6.49], ["Mo", 1.078, 11.139, 6.715], ["Mo", 6.333, 11.151, 6.726], ["Mo", 2.22, 0.627, 6.943], ["Mo", 7.435, 0.78, 6.95], ["Mo", 6.819, 5.958, 7.196], ["Mo", 1.585, 5.951, 7.197], ["Mo", 3.588, 9.896, 7.354], ["Mo", 8.81, 9.954, 7.381], ["Mo", 3.908, 4.693, 7.503], ["Mo", 9.151, 4.664, 7.51], ["Mo", 10.815, 13.987, 7.722], ["Mo", 5.822, 14.062, 7.885], ["C", 3.935, 13.179, 8.031], ["Mo", 6.584, 3.196, 8.142], ["Mo", 1.383, 3.169, 8.176], ["Mo", 6.037, 9.101, 8.221], ["Mo", 0.8, 9.117, 8.239], ["Mo", 3.964, 7.197, 8.651], ["Mo", 9.192, 7.194, 8.654], ["Mo", 2.224, 12.172, 8.739], ["Mo", 7.473, 12.082, 8.856], ["Mo", 9.115, 2.355, 9.173], ["Mo", 3.893, 2.399, 9.212], ["Mo", 7.637, 0.028, 9.287], ["Mo", 2.398, 0.197, 9.41], ["Mo", 5.382, 4.813, 9.676], ["Mo", 10.608, 4.819, 9.677], ["Mo", 4.579, 11.699, 9.853], ["Mo", 9.8, 11.629, 9.854], ["Mo", 6.714, 7.072, 9.867], ["Mo", 1.492, 7.074, 9.878], ["Mo", 3.061, 9.346, 9.929], ["Mo", 8.289, 9.31, 9.955], ["Mo", 11.075, 13.98, 10.406], ["Mo", 5.863, 14.002, 10.484], ["Mo", 6.272, 1.941, 10.566], ["Mo", 1.02, 1.994, 10.614], ["Mo", 7.78, 4.255, 10.699], ["Mo", 2.561, 4.278, 10.723], ["Mo", 3.943, 6.554, 11.137], ["Mo", 9.166, 6.545, 11.138], ["Mo", 5.373, 8.889, 11.159], ["Mo", 10.61, 8.872, 11.174], ["Mo", 1.627, 11.154, 11.265], ["Mo", 6.851, 11.149, 11.285], ["Mo", 8.255, 13.457, 11.611], ["Mo", 3.007, 13.462, 11.64], ["Mo", 8.675, 1.432, 11.809], ["Mo", 3.468, 1.466, 11.858], ["Mo", 4.898, 3.722, 12.046], ["Mo", 10.109, 3.728, 12.052], ["Mo", 6.339, 6.062, 12.307], ["Mo", 1.115, 6.061, 12.312], ["Mo", 2.536, 8.393, 12.468], ["Mo", 7.758, 8.384, 12.469], ["Mo", 3.99, 10.693, 12.578], ["Mo", 9.218, 10.685, 12.586], ["Mo", 10.615, 12.974, 12.789], ["Mo", 5.388, 12.977, 12.822], ["Mo", 5.858, 0.916, 13.058], ["Mo", 0.623, 0.919, 13.062], ["Mo", 7.276, 3.234, 13.254], ["Mo", 2.053, 3.247, 13.276], ["Mo", 8.705, 5.547, 13.52], ["Mo", 3.482, 5.551, 13.525], ["Mo", 4.911, 7.889, 13.721], ["Mo", 10.137, 7.886, 13.725], ["Mo", 1.113, 10.18, 13.86], ["Mo", 6.337, 10.177, 13.865], ["Mo", 2.532, 12.479, 14.056], ["Mo", 7.764, 12.475, 14.055], ["Mo", 8.235, 0.408, 14.275], ["Mo", 3.011, 0.416, 14.291], ["Mo", 9.654, 2.728, 14.517], ["Mo", 4.433, 2.736, 14.532], ["Mo", 5.859, 5.051, 14.756], ["Mo", 0.637, 5.056, 14.763], ["Mo", 7.289, 7.38, 14.971], ["Mo", 2.065, 7.383, 14.972], ["Mo", 3.482, 9.683, 15.138], ["Mo", 8.709, 9.675, 15.142]], "upper_crystal": {"fills_the_heights_above_A": 15.244, "vectors_A": [[-5.225, 0.0, 0.0], [-0.95, -14.4074, 0.0], [1.425, 2.3177, 0.2078]], "atoms_A": [["Mo", 8.708, 9.679, 15.14]]}}, "run_times": ["relaxations of the guest in the boundary's holes, on the learned potential PET-MAD (288 atoms): 974 s on 32 vCPUs (AMD EPYC).", "r²SCAN relaxation of the boundary with its guest, in our DFT code (288 atoms): 31 s on one H200.", "r²SCAN single points of the grains' perfect crystals, in our DFT code, 2 runs (1 atoms): 8 to 12 s each on one H200.", "r²SCAN relaxation of the clean boundary, in our DFT code (286 atoms): 16 s on one H200.", "relaxations of the guest in the perfect crystal's holes, on the learned potential PET-MAD (145 atoms): 44 s on 32 vCPUs (AMD EPYC).", "r²SCAN relaxation of the guest in the perfect crystal, in our DFT code, 2 runs (144 to 145 atoms): 14 to 24 s each on one H200.", "r²SCAN single point of the perfect supercell, in our DFT code, 2 runs (144 atoms): 8 to 79 s each on one H200.", "r²SCAN single point of the guest in the perfect crystal, in our DFT code (145 atoms): 89 s on one H200.", "PBEsol relaxation of the bulk, in our DFT code (1 atoms): 7 s on 16 vCPUs (AMD EPYC).", "PBEsol single point of the guest in the perfect crystal, in our DFT code (145 atoms): 55 s on one H200.", "PBEsol single point of the perfect supercell, in our DFT code (144 atoms): 38 s on one H200.", "RPBE relaxation of the bulk, in our DFT code (1 atoms): 9 s on 16 vCPUs (AMD EPYC).", "RPBE single point of the guest in the perfect crystal, in our DFT code (145 atoms): 60 s on one H100.", "RPBE single point of the perfect supercell, in our DFT code (144 atoms): 38 s on one H200.", "r²SCAN single point of the bicrystal with its guests, in our DFT code (288 atoms): 167 s on one H200.", "PBEsol single point of the bicrystal with its guests, in our DFT code (288 atoms): 86 s on one H200.", "PBEsol single points of the grains' perfect crystals, in our DFT code (1 atoms): 18 s on one H200.", "RPBE single point of the bicrystal with its guests, in our DFT code (288 atoms): 85 s on one H200.", "RPBE single points of the grains' perfect crystals, in our DFT code (1 atoms): 10 s on one H200.", "r²SCAN single point of the bicrystal, in our DFT code (286 atoms): 163 s on one H200.", "PBEsol single point of the bicrystal, in our DFT code (286 atoms): 86 s on one H200.", "RPBE single point of the bicrystal, in our DFT code (286 atoms): 91 s on one H200.", "r²SCAN transmission in our DFT code, 2 runs (432 to 433 atoms): 550 to 554 s each on one H200.", "PBEsol transmission in our DFT code, 2 runs (432 to 433 atoms): 501 to 567 s each on one H200.", "LAK transmission in our DFT code, 2 runs (432 to 433 atoms): 608 to 610 s each on one H200.", "r²SCAN relaxation of the boundary with its guests taken out again, in our DFT code (286 atoms): 28 s on one H200."]}